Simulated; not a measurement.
{"material": "amorphous Sn₅₀In₁₈Si₁₈Ga₁₄ oxide", "family": "amorphous oxide semiconductors", "design": {"base": "Sn", "second": "In", "second_percent": 18, "third": "Ga", "third_percent": 14, "fourth": "Si", "fourth_percent": 18}, "nominal_atomic_percent": {"Ga": 4.93, "In": 6.34, "O": 64.79, "Si": 6.34, "Sn": 17.61}, "method": "One cell of this glass, which learned potentials quenched from the melt and DFT then relaxed. One cell's values scatter about the glass's. Springs kept the hot anions from pairing. So fast a quench leaves more disorder than a real glass has, and the composition may really crystallise or unmix. VASP then calculated the cells in r²SCAN+rVV10 at one k-point, without spin. A cell counts as relaxed if no force is over 0.15 eV/Å. A learned potential proposes how the ions follow a strain or a field, and directions in which it slides are pinned. That can leave one cell's modulus a fifth too high. The moduli are Voigt's averages, an upper bound. Neighbours are counted within 1.32 times the cation's usual distance to its three nearest anions, and their means are over the cations. The mean bond length averages each kind of bond's median. The formation energy is from the elements' crystals and molecules, whose runs had their own cutoff and k-meshes, with no correction. The electrons' responses are plain r²SCAN's. The spectrum is of independent electrons on a finer mesh, with the empty bands raised by HSE06's shift. Tauc's line is fitted where α is 30,000 to 200,000 per cm, and no gap is given where it ends well below the cells' lowest transitions. The index is at 633 nm, from ε∞ in a finite field, with that spectrum's dispersion.", "check_against_measurements": {"summary": "Against measurements on dense films and bulk glasses of oxides and oxynitrides, this method's mean error, and its root-mean-square error in a change, were: density 1% low and 5% (45 cases); Young's modulus 18% low and 21% (29 cases); index 1% high and 3% (34 cases); dielectric constant κ 3% low and 37% (76 cases); Tauc gap 13% low and 23% (31 cases, and 1 with no value). Over amorphous materials of all sorts, they were 1% high and 2% for 50 bond lengths, and 1% high and 13% for 53 coordination numbers. No formation energy or thermal conductivity was compared.", "properties": {"density": {"bar": "met", "least_change_taken_as_resolved": "12%"}, "Young's modulus": {"bar": "missed, with an error in a change of 21% (23% among films), against a bar of 11% and 64% for predicting no change", "least_change_taken_as_resolved": "26%"}, "refractive index": {"bar": "missed, with an error in a change of 4.1% among films, against a bar of 3.5% and 19% for predicting no change", "least_change_taken_as_resolved": "7%"}, "dielectric constant κ": {"bar": "missed, with an error in a change of 37% (45% among films), against a bar of 15% and 90% for predicting no change", "least_change_taken_as_resolved": "57%"}, "mean bond length": {"bar": "missed, with an error in a change of 2.7% among films, against a bar of 2% and 22% for predicting no change", "least_change_taken_as_resolved": "4%"}, "mean coordination number": {"bar": "missed, with an error in a change of 13% (15% among films), against a bar of 10% and 69% for predicting no change", "least_change_taken_as_resolved": "17%"}}}, "atoms_in_the_cell": {"Ga": 4, "In": 6, "O": 65, "Si": 7, "Sn": 18}, "density_g_per_cm3": 5.701, "youngs_modulus_gpa": 115.012, "mean_coordination": 5.514, "mean_bond_length_angstrom": 2.015, "formation_energy_ev_per_atom": -2.023, "bulk_modulus_gpa": 95.161, "shear_modulus_gpa": 44.284, "failures": [], "structure_from_the_learned_potential": {"cubic_cell_side_angstrom": 10.822, "positions_angstrom": {"Ga": [[9.872, 6.818, 3.143], [5.145, 5.445, 6.597], [8.471, 7.972, 10.003], [6.691, 8.382, 7.223]], "In": [[10.714, 3.909, 8.006], [3.078, 1.925, 3.039], [5.254, 7.24, 1.44], [8.645, 1.556, 3.015], [8.662, 9.297, 5.294], [5.869, 0.437, 7.208]], "O": [[4.389, 2.055, 1.321], [0.804, 6.471, 3.688], [6.714, 5.402, 7.694], [1.156, 0.861, 2.923], [8.7, 3.533, 9.534], [3.117, 10.35, 10.036], [9.287, 5.605, 4.498], [6.037, 0.353, 9.348], [3.771, 1.345, 8.168], [0.314, 4.544, 10.199], [3.924, 6.507, 7.851], [1.625, 7.766, 5.855], [8.11, 8.347, 0.939], [0.94, 7.209, 10.598], [2.836, 5.43, 10.033], [5.061, 9.372, 7.592], [7.745, 1.908, 5.222], [8.996, 3.876, 6.733], [4.219, 3.497, 3.954], [4.072, 8.792, 4.464], [9.071, 8.446, 3.296], [6.916, 1.469, 0.914], [3.32, 10.571, 2.183], [5.968, 3.366, 9.957], [7.375, 1.993, 7.724], [1.851, 3.911, 2.821], [10.087, 5.282, 2.11], [6.335, 4.573, 5.34], [9.028, 0.766, 9.786], [9.888, 1.425, 6.909], [10.392, 9.287, 6.699], [6.842, 8.267, 9.121], [9.569, 0.099, 4.384], [0.838, 4.588, 5.955], [7.46, 4.723, 0.818], [9.626, 2.492, 1.276], [3.272, 6.055, 4.836], [0.972, 10.028, 0.852], [0.97, 5.857, 8.219], [5.689, 7.115, 5.934], [5.423, 6.18, 10.191], [5.023, 1.962, 6.135], [4.975, 5.044, 1.755], [10.229, 2.661, 4.188], [1.843, 8.773, 8.07], [9.936, 8.943, 9.486], [3.628, 4.361, 6.808], [1.403, 1.962, 0.242], [3.265, 6.943, 2.26], [5.424, 9.318, 0.778], [7.107, 3.05, 2.952], [3.644, 7.93, 10.076], [7.891, 10.117, 7.23], [1.637, 10.517, 5.93], [6.544, 9.313, 5.283], [6.101, 7.459, 3.298], [9.409, 10.679, 1.678], [2.089, 2.13, 5.046], [0.618, 0.131, 9.216], [8.761, 6.15, 9.89], [7.209, 10.296, 2.735], [1.248, 9.117, 3.254], [8.261, 7.462, 6.483], [1.554, 2.678, 8.061], [5.106, 1.014, 3.673]], "Si": [[8.504, 2.283, 6.594], [1.26, 5.826, 9.86], [5.549, 8.177, 4.632], [3.975, 6.458, 9.486], [1.202, 9.141, 6.659], [8.42, 9.427, 2.074], [1.751, 10.283, 2.285]], "Sn": [[2.319, 1.311, 9.47], [9.439, 4.373, 0.491], [5.424, 0.212, 1.884], [5.958, 2.683, 4.538], [0.247, 4.459, 3.979], [4.976, 9.476, 9.62], [7.075, 5.07, 9.614], [9.64, 10.473, 8.196], [1.436, 9.041, 9.954], [7.321, 1.826, 9.769], [3.123, 2.46, 6.673], [3.454, 5.069, 3.027], [0.425, 0.994, 4.917], [2.219, 5.903, 6.614], [2.453, 7.763, 3.948], [7.976, 5.558, 5.983], [10.53, 0.904, 0.363], [5.965, 3.355, 1.267]]}}, "structure_relaxed_by_dft": {"cubic_cell_side_angstrom": 10.814, "positions_angstrom": {"Ga": [[9.855, 6.816, 3.136], [5.131, 5.439, 6.584], [8.482, 7.956, 10.002], [6.692, 8.358, 7.236]], "In": [[10.719, 3.911, 7.972], [3.056, 1.947, 3.003], [5.274, 7.226, 1.444], [8.645, 1.568, 3.019], [8.661, 9.297, 5.3], [5.875, 0.42, 7.187]], "O": [[4.367, 2.053, 1.291], [0.804, 6.474, 3.688], [6.709, 5.398, 7.686], [1.143, 0.866, 2.914], [8.681, 3.516, 9.528], [3.115, 10.341, 10.04], [9.261, 5.596, 4.483], [6.03, 0.346, 9.34], [3.778, 1.331, 8.166], [0.311, 4.529, 10.188], [3.916, 6.503, 7.839], [1.628, 7.766, 5.854], [8.102, 8.313, 0.953], [0.938, 7.199, 10.599], [2.833, 5.413, 10.016], [5.054, 9.353, 7.592], [7.739, 1.913, 5.212], [8.984, 3.881, 6.726], [4.215, 3.504, 3.935], [4.067, 8.785, 4.474], [9.064, 8.447, 3.304], [6.903, 1.465, 0.914], [3.317, 10.545, 2.174], [5.955, 3.36, 9.942], [7.37, 1.983, 7.716], [1.845, 3.916, 2.805], [10.083, 5.289, 2.092], [6.327, 4.574, 5.321], [9.029, 0.773, 9.785], [9.891, 1.435, 6.902], [10.391, 9.292, 6.696], [6.841, 8.249, 9.132], [9.568, 0.103, 4.382], [0.834, 4.594, 5.942], [7.452, 4.725, 0.819], [9.627, 2.493, 1.279], [3.281, 6.05, 4.832], [0.958, 10.006, 0.862], [0.967, 5.855, 8.21], [5.695, 7.115, 5.938], [5.422, 6.174, 10.177], [5.026, 1.959, 6.128], [4.963, 5.046, 1.744], [10.222, 2.666, 4.189], [1.849, 8.76, 8.07], [9.945, 8.938, 9.482], [3.615, 4.347, 6.801], [1.414, 1.956, 0.268], [3.268, 6.956, 2.256], [5.417, 9.3, 0.783], [7.096, 3.047, 2.943], [3.63, 7.919, 10.07], [7.894, 10.111, 7.24], [1.646, 10.528, 5.943], [6.541, 9.323, 5.29], [6.106, 7.451, 3.308], [9.384, 10.67, 1.674], [2.094, 2.135, 5.034], [0.633, 0.142, 9.209], [8.769, 6.131, 9.868], [7.183, 10.274, 2.74], [1.241, 9.126, 3.285], [8.274, 7.456, 6.482], [1.555, 2.67, 8.053], [5.091, 1.027, 3.658]], "Si": [[8.499, 2.286, 6.587], [1.253, 5.815, 9.855], [5.55, 8.179, 4.639], [3.971, 6.449, 9.476], [1.211, 9.141, 6.659], [8.401, 9.414, 2.079], [1.745, 10.272, 2.288]], "Sn": [[2.332, 1.319, 9.479], [9.43, 4.365, 0.484], [5.415, 0.208, 1.881], [5.948, 2.687, 4.528], [0.238, 4.465, 3.966], [4.969, 9.464, 9.617], [7.073, 5.059, 9.602], [9.643, 10.475, 8.2], [1.443, 9.03, 9.953], [7.312, 1.819, 9.76], [3.126, 2.442, 6.669], [3.446, 5.078, 3.02], [0.428, 1.0, 4.918], [2.217, 5.904, 6.607], [2.451, 7.762, 3.948], [7.962, 5.558, 5.976], [10.526, 0.9, 0.376], [5.953, 3.356, 1.259]]}}, "run_times": ["melt and quench on the learned potential PET-MAD-S 1.6 (with VASP's single points, to correct its pressure), 6 runs (97 to 102 atoms): 2,735 to 6,158 s each on 16 vCPUs (AMD EPYC, Intel Xeon).", "r²SCAN+rVV10 relaxation in VASP, 6 runs (97 to 102 atoms): 926 to 7,382 s each on 16 vCPUs (AMD EPYC, Intel Xeon).", "r²SCAN response to a field in VASP, 4 runs (97 to 102 atoms): 1,293 to 2,730 s each on 16 vCPUs (AMD EPYC, Intel Xeon).", "r²SCAN response to a field in VASP (again, by damped steps, as the Born charges had missed their sum rule) (102 atoms): 4,028 s on 16 vCPUs (AMD EPYC).", "r²SCAN+rVV10 force constants in VASP, 4 runs (97 to 102 atoms): 1,383 to 2,164 s each on 16 vCPUs (AMD EPYC).", "r²SCAN+rVV10 elastic constants in VASP, 6 runs (97 to 102 atoms): 2,236 to 3,947 s each on 16 vCPUs (AMD EPYC, Intel Xeon).", "HSE06 levels in VASP, 4 runs (97 to 102 atoms): 219 to 335 s each on 16 vCPUs (AMD EPYC, Intel Xeon).", "r²SCAN optical spectrum in VASP, 4 runs (97 to 102 atoms): 1,297 to 2,766 s each on 16 vCPUs (AMD EPYC, Intel Xeon)."]}